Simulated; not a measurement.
{"what": "Modifying a surface, as before an etch: NH₂ replaced by Br, on GaN(0001), with NH₂ on three in four of the top Ga atoms and NH₃ on the rest", "coverage": "6 exchanges in the cell, which is 5.7 per nm², or 1/2 for each (1×1) cell of the unreconstructed face", "series": "The coverage changes, through 1, 3, 6 and 9 in the cell.", "method": "Plane-wave PAW DFT in our DFT code, with a smooth cutoff centred on 570 eV, a Γ-centred 2×2 mesh, a dipole correction, and Gaussian smearing of 0.02 eV, extrapolated to zero. Slabs and gases were relaxed in r²SCAN+rVV10. RPBE, rev-vdW-DF2 and HSE06 are single points on the r²SCAN+rVV10 structures and lattice, and of those only rev-vdW-DF2 has dispersion. The cell keeps the untreated lattice, so a modified layer can be strained. Energies have no zero-point, thermal or spin–orbit terms, and none is a barrier. Each slab's energy had a search for lower electronic states, spin-polarised ones included (a lighter one in HSE06). Each gas is the lowest of a few shapes, in each functional's own lowest spin, which needn't be the measured ground state.", "starting_surface": "Ga₄₈H₃₆N₆₀, over 104.9 Å². The slab was cut from the bulk crystal, with 4 bilayers, and H on three in four of the back's N atoms, which fills its bands. The lowest 2 bilayers and those H are held. The best arrangements from annealing with the learned potential PET-MAD-S were at most 0.01 eV lower in DFT. The slab is undoped, so the field of the crystal's spontaneous polarisation isn't screened by carriers.", "search": "Basin hopping with short anneals, on the learned potentials PET-MAD-XS and PET-MAD-S (1.6), which have no spin, tried 9,824 structures, with the added atoms on the surface, in its bonds and beneath it. From the lowest, 200 more were tried on another learned potential. The lowest structures on like materials, at a neighbouring coverage (after a further search) and with other added elements were also tried here, first on a learned potential. The structure shown was missed by this coverage's own search, and found by a further search from a neighbouring coverage's lowest. The surface's own atoms could move, but none was added or lost beyond the exchange, which fixes only the net composition. A structure didn't count if a molecule had come off (but for a hydride that hydrogen bonds hold), if two like added atoms had bonded, if one lay among the held atoms, or if it stood over 6 Å above the starting top. DFT calculated 24 of them and relaxed 23, with PET-MAD-S choosing the optimiser's steps. The lowest in this cell needn't be the real surface's form, nor one that it can reach.", "known_errors": "This surface's values haven't been checked against measurements. On elemental metals, r²SCAN+rVV10 overbound 14 measured adatoms by a mean 12% of their bonds (0.41 eV), and RPBE erred by 5%. Against nine measured enthalpies of reactions among main-group gases, the bare electronic energies were off by a mean 2% (0.16 eV) in r²SCAN+rVV10, 8% in RPBE, 5% in rev-vdW-DF2 and 2% in HSE06. Against four of tungsten's fluorides, which also lack spin–orbit coupling, r²SCAN+rVV10 overbound by a mean 7% (0.9 eV). Removal energies haven't been checked against measurements, and aren't etch rates. They can jump by several eV between coverages, with how well the hole heals. Of about 1,600 whose remaining atoms another calculation also reached, a fifth were over 10% lower with the rest in its lowest known form. RPBE's removal energies can be far below the others'. In one test each on Si, TiN and HfO₂, relaxing the slabs in RPBE at its own volume raised them by 1, 5 and 19% (up to 0.65 eV), which closed under a fifth of that difference. A second search, twice as hard and from another seed, ended over 0.05 eV a cell above or below the first in 3 of 78 plain overlayers, and in 33 of 76 rebuilt layers. Those 33 differed by a median 3% of the mean reaction energy (0.04 eV), and four by over 10%. On the same structures and one k-point, VASP differed from our DFT code by a mean 0.7% in both 173 reaction energies (0.01 eV) and 100 removal energies (0.03 eV). Lower structures can still have been missed. A rebuilt layer's shift of levels depends on the structure that its search ended in, which all the methods share. In 76 such layers a second search moved it by a mean 22% (0.24 eV) in r²SCAN+rVV10, and by up to 2 eV, with a change of sign. It moved 78 plain overlayers' shifts by a mean 4%, and seven of those by 0.05 to 0.5 eV.", "lowest_structure_in_r²SCAN+rVV10": "Back bonds broken in the cell, besides those of the atoms that were exchanged: 3. Added atoms that lie beneath a neighbour: 0. Atoms other than H, N, O, S and halogens that lie over 1.2 Å from the starting places that they best match: 1 Ga (up to 5.7 Å; 1 lifted by over 1.5 Å, and at most 2.7). New bonds to the starting surface's terminal groups aren't counted, though those can take part. The starting surface had 2 NH₃ more.", "reaction_energies_eV (negative is downhill)": [{"reaction": "NH₂(surface) + HBr(g) → Br(surface) + NH₃(g)", "mean_from_the_starting_surface": {"r²SCAN+rVV10": -0.96, "RPBE": -0.91, "rev-vdW-DF2": -0.9, "HSE06": -0.97}, "methods_on_its_sign": "they agree", "mean_from_3_to_6_in_the_cell": {"r²SCAN+rVV10": -0.8, "RPBE": -0.61, "rev-vdW-DF2": -0.73, "HSE06": -0.74}}, {"reaction": "NH₂(surface) + 1/2 Br₂(g) → Br(surface) + 1/2 N₂(g) + H₂(g)", "mean_from_the_starting_surface": {"r²SCAN+rVV10": -0.49, "RPBE": -0.58, "rev-vdW-DF2": -0.51, "HSE06": -0.4}, "methods_on_its_sign": "they agree"}], "taking_off_an_atom": {"about": "The energy to take one atom of the surface into the gas, alone or with ligands from within 5 Å. PET-MAD-S ranked up to 12 unlike atoms that have enough within that reach, mostly with only their own and the nearest others, and DFT relaxed what the easiest of those left behind. That had no further search, so each value is an upper bound on its reaction's energy in this cell. A lone atom was taken from a modified site. Bonds and moves are net changes, since a like atom can drop into the hole. Only these products were tried.", "from_this_surface": [{"leaves_as": "GaBr₃(g)", "its_unpaired_electrons_in_r²SCAN+rVV10": 0, "energy_eV": {"r²SCAN+rVV10": 4.82, "RPBE": 2.01, "rev-vdW-DF2": 4.1, "HSE06": 3.76}, "methods_on_the_sign": "they agree", "bonds_cut": {"Ga–N": 3, "Ga–Br": 2}, "net_bonds_gained_by_the_rest": {"Ga–Br": 1, "Ga–N": 1}, "its_ligands": "It had 1 of its 3 ligands, and took 2 from other atoms.", "atoms_tried": 7, "largest_move_of_the_rest_Å": 2.65}]}, "the_modified_layer": {"about": "All in r²SCAN+rVV10, as means over each group. For the surface's own atoms, two numbers are the values before and after the modification. Bonds are judged by distance. A back bond joins two of the starting surface's atoms, other than H and terminal groups, and counts as broken once it's 25% longer or another atom has gone into it. ICOHP (more negative for a stronger covalent bond, and not a bond energy) and the bond order ICOBI come from our DFT code's own, still provisional projection, and compare only between bonds of the same elements. Bader's charges are left out where their basins are in doubt. Löwdin's depend on the projection, and show only trends.", "added_atoms": [{"atoms": "6 Br, bonded to 1 Ga", "height_over_those_Å": 2.34, "Bader_charge_e": -0.57, "Löwdin_charge_e": -0.23, "Br–Ga": {"length_Å": 2.357, "range_Å": [2.28, 2.43], "ICOHP_eV": -5.89, "ICOBI": 0.82}}], "lowest_and_highest_added_atom_over_the_starting_top_Å": [-0.13, 2.55], "mean_distance_to_the_nearest_like_added_atom_Å": {"Br": 3.51}, "the_surface's_atoms": [{"atoms": "5 Ga, bonded to 1 Br of the added atoms", "rise_Å": 0.01, "Bader_charge_e": [1.68, 1.61], "change_of_Löwdin_charge_e": -0.11, "back_bonds_an_atom": {"before": 3.0, "kept": 3.0}, "kept_back_bonds": {"to": "N", "length_Å": [1.944, 1.935], "ICOHP_eV": [-5.69, -5.7], "ICOBI": [0.669, 0.682]}}, {"atoms": "1 lifted Ga, bonded to 1 Br of the added atoms", "rise_Å": 2.71, "Bader_charge_e": [1.67, 1.66], "change_of_Löwdin_charge_e": -0.03, "back_bonds_an_atom": {"before": 3.0, "kept": 0.0, "broken": 3.0}}], "broken_back_bonds_in_the_cell": 3}, "levels_eV": {"about": "The edges are the highest filled and lowest empty levels on the mesh, from the vacuum over the top face. The whole slab's are often states of its untreated back, so the upper half's take only levels with a third or more of their weight above about the starting slab's middle, and can jump by 1 eV or more as a level crosses that share. They are a thin slab's, which may be surface states, and aren't the bulk's ionisation energy or electron affinity.", "edges": {"r²SCAN+rVV10": {"before": {"whole_slab": [-5.29, -2.61], "upper_half": [-5.29, -1.78]}, "after": {"whole_slab": [-6.76, -4.4], "upper_half": [-6.76, -3.53]}}, "HSE06": {"before": {"whole_slab": [-5.84, -2.39], "upper_half": [-5.84, -1.61]}, "after": {"whole_slab": [-7.33, -4.2], "upper_half": [-7.33, -3.36]}}}, "rise_of_the_vacuum_level_over_the_held_atoms'_potential": {"r²SCAN+rVV10": 1.8, "RPBE": 1.74, "rev-vdW-DF2": 1.7, "HSE06": 1.81}}, "other_structures": {"others_that_r²SCAN+rVV10_relaxed_to_within_0.01_to_0.2_eV_a_cell": 3, "some_with_other_sites_or_bonds (which needn't be the next lowest)": [{"r²SCAN+rVV10_energy_above_this_one_eV_a_cell": 0.97, "added_atoms": "6 Br bonded to 1 Ga. Broken bonds of the surface's own: 0."}]}, "structure": {"about": "Relaxed in r²SCAN+rVV10, in Cartesian Å, and without its 81 deepest atoms.", "cell": [[11.006, 0.0, 0.0], [-5.503, 9.531, 0.0], [0.0, 0.0, 31.0]], "added": ["Br 0.12 0.14 16.38", "Br 1.82 2.93 13.75", "Br 7.34 3.22 13.75", "Br 1.86 9.16 13.74", "Br 4.35 5.02 13.73", "Br -0.64 5.06 13.70"], "others": ["Ga 0.09 0.15 14.10", "H 4.05 2.10 13.76", "H -0.21 7.72 13.74", "H 6.63 6.05 13.73", "H 2.54 0.39 13.69", "H 5.52 1.45 13.68", "H 3.83 7.98 13.68", "H -0.68 2.45 13.67", "H -1.84 7.63 13.65", "H 5.29 7.30 13.62", "H -2.81 5.94 13.62", "H 9.08 1.42 13.60", "H -1.06 9.14 13.50", "H -3.56 8.35 13.45", "N 4.58 1.36 13.32", "N 10.05 1.55 13.30", "N 4.77 8.11 13.30", "N -3.58 6.52 13.30", "N -1.02 8.11 13.29", "N -3.71 9.37 13.27", "Ga 4.60 1.57 11.44", "Ga -3.67 6.36 11.41", "Ga 4.57 4.77 11.40", "Ga 1.85 3.14 11.40", "Ga 7.31 3.18 11.39", "Ga -0.95 4.79 11.37", "Ga 4.64 8.00 11.35", "Ga 10.07 1.61 11.35", "Ga 1.81 9.44 11.33", "Ga -3.65 9.53 11.32", "Ga -0.87 7.94 11.32", "H 1.25 5.56 11.06", "H 2.80 6.53 11.04", "N 6.44 1.58 10.76", "N 3.67 3.18 10.76", "N 6.40 4.77 10.76", "N 9.16 3.20 10.75", "N 0.90 1.59 10.74", "N 9.17 0.01 10.73", "N -1.85 6.36 10.72", "N 0.90 7.92 10.72", "N 0.88 4.68 10.72", "N 3.67 0.01 10.71", "N 3.76 6.40 10.71", "N -4.57 7.95 10.70"]}, "run_times": ["r²SCAN+rVV10 relaxation of the starting surface in our DFT code, with other functionals' single points (144 atoms): 469 s on 16 vCPUs (AMD EPYC).", "r²SCAN+rVV10 relaxations of a gas in our DFT code, with other functionals' single points, 6 runs (2 to 4 atoms): 29 to 321 s each on 8 vCPUs (AMD EPYC, Intel Xeon).", "relaxations with the treatment undone, on the learned potential PET-MAD-S (1.6): 240 s on 16 vCPUs (AMD EPYC 9755).", "HSE06 single points in our DFT code, from r²SCAN+rVV10's states, 2 runs (132 to 144 atoms): 39 to 78 s each on one H100.", "basin hopping on the learned potentials PET-MAD-XS and PET-MAD-S (1.6), 5 runs (132 atoms): 3,137 to 5,910 s each on 16 vCPUs (AMD EPYC, Intel Xeon).", "random changes to structures, with no calculation: 8 s on 4 vCPUs (Intel Xeon).", "relaxations with a learned potential, and not DFT, 6 runs (132 atoms): 1 to 45 s each on one shared H100.", "r²SCAN+rVV10 relaxations of a coverage's candidates in our DFT code, with other functionals' single points, 2 runs (132 atoms): 1,161 to 4,749 s each on 16 vCPUs (Intel Xeon, Intel Xeon 6975P-C).", "r²SCAN+rVV10 relaxations of the surfaces that products leave behind, in our DFT code, with other functionals' single points (128 atoms): 664 s on 16 vCPUs (Intel Xeon 6975P-C)."]}